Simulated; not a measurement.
{"subject": "Segregation of Ru in place of Al to the coincidence interface of RuAl(110) with Ta-terminated WC-type TaN(0001)", "series": ["Guests in place of Al at the coincidence interface of RuAl(110) with Ta-terminated WC-type TaN(0001), in which the guest changes", "Ru in place of Al at the interfaces of RuAl (CsCl type), in which the other material or the faces that meet changes"], "method": "Plane-wave PAW r²SCAN, at a cutoff of 510 eV, with no spin–orbit coupling, zero-point energy or entropy. The periodic cell has 284 sites and one guest for every 1.51 nm² of the interface, 10.3 Å from its images. Its size is fixed, and its second interface, whose atoms are held, is 13.0 Å away across the RuAl. The learned potential PET-MAD proposed forms at the interface from 56 starts. r²SCAN relaxed 8 of those forms, mostly the likeliest to be lowest. The perfect crystal, in a cell of 128 sites, was searched likewise. A guest beside a vacancy wasn't tried, and a large one may lie lower there. Nor was it tried on the sites of the TaN or inside that, where it may lie lower. Relaxations ran to 0.015 eV/Å, looser than the program's default, on 3 k-points with a Gaussian smearing of 0.25 eV. Each energy is a single point on 18 k-points, at a smearing of 0.15 eV, with a search for lower electronic states, extrapolated to no smearing. In those the program solves a few k-points and interpolates to the rest, which isn't its default, and the search's trials take a coarser mesh. The other cells' meshes are about as dense. The other methods are such single points on r²SCAN's lowest structures, scaled to their own volume of RuAl: PBEsol (480 eV, lengths × 0.9975) and RPBE (480 eV, lengths × 1.0131). Neighbours are an element's atoms up to 1.25 times as far as its nearest. A segregation energy is a form's energy less that of the guest's lowest form in the perfect crystal, so a negative one means that the interface binds it. Whether the guest would dissolve or precipitate isn't tested.", "known_errors": "In our tests on 6 cases at interfaces, twice the area moved the lowest segregation energy by 0.04 eV on average (8% of the mean size, and at most 0.11 eV), and the change in the work of separation by 0.07 eV on average (8% of the mean size, and at most 0.18 eV). Harder searches on other potentials found a form over 0.05 eV lower, in the bulk or at the interface, in none of 20 random cases, and on the faces in 4 of 20. None of those tests had a compound wire or SiO2. ", "lab_check": "Too few measurements could be compared to pass or fail our segregation energies at interfaces. Against the only one, a loosely measured enthalpy at Al's interface with Al₂O₃, r²SCAN bound the guest too weakly, by 57% of the measured size.", "clean_interface": {"method": "r²SCAN", "surface_cells_of_wire_and_partner": [6, 10], "angle_between_their_shortest_lattice_vectors_deg": 24.7, "wire_strain_percent": 0, "partner_principal_strains_percent": [1.6, -0.5], "wire_thickness_A": 13.0, "partner_thickness_A": 11.1, "wire_atoms_in_a_full_layer": 24, "wire_atoms_added_at_the_interface": 0, "wires_outer_layers": [{"atoms": 24, "spacing_from_the_partners_first_layer_A": 2.37}], "pairs_across_the_interface": {"Al-N": {"shortest_A": 3.94}, "Al-Ta": {"shortest_A": 2.65, "within_3.49_A": {"pairs_per_nm2": 17.2, "mean_A": 2.93}}, "Ru-N": {"shortest_A": 3.7}, "Ru-Ta": {"shortest_A": 2.45, "within_3.79_A": {"pairs_per_nm2": 31.8, "mean_A": 3.04}}}, "work_of_separation_J_m2": 5.07, "work_of_parting_one_layer_within_the_wire_J_m2": 4.23, "found_by": "learned potentials' searches over translations and the number of the wire's formula units, with the lowest forms relaxed in r²SCAN. The orientation and termination were chosen, and the interface was kept sharp."}, "in_the_perfect_crystal": [{"form": "in place of Al", "r²SCAN": {"site_without_the_guest": {"neighbours": "8 Ru at a mean 2.58 Å and 6 Al at a mean 2.98 Å", "Voronoi_volume_A3": 13.3}, "guest_to_neighbours_A": {"Ru": [2.59, 2.59, 2.59, 2.59, 2.59, 2.59, 2.6, 2.6], "Al": [2.99, 2.99, 2.99, 2.99, 2.99, 2.99]}, "guest_Voronoi_volume_A3": 13.4, "largest_move_of_the_host_A": 0.03, "guest_Bader_charge_e": 0.07, "guest_Hirshfeld_moment_muB": 1.43}, "PBEsol": {"guest_Hirshfeld_moment_muB": 1.18}, "RPBE": {"guest_Hirshfeld_moment_muB": 1.31}}], "at_the_interface": [{"form": "in place of Al, 1.3 Å from the plane", "such_places_per_nm2": 1.32, "r²SCAN": {"site_without_the_guest": {"neighbours": "6 Ru at a mean 2.58 Å, 3 Ta at a mean 3.07 Å and 4 Al at a mean 2.96 Å", "Voronoi_volume_A3": 14.5}, "guest_off_that_site_A": 0.33, "guest_to_neighbours_A": {"Ru": [2.6, 2.6, 2.62, 2.63, 2.73, 2.8], "Ta": [2.6, 2.6], "Al": [2.79, 3.07, 3.19, 3.22]}, "guest_Voronoi_volume_A3": 14.7, "largest_move_of_the_host_A": 0.08, "guest_Bader_charge_e": -0.51, "guest_Hirshfeld_moment_muB": 0.0, "segregation_energy_eV": -0.75}, "PBEsol": {"guest_Hirshfeld_moment_muB": 0.0}, "RPBE": {"guest_Hirshfeld_moment_muB": 0.0}}, {"form": "in place of Al, 1.2 Å from the plane", "such_places_per_nm2": 1.32, "r²SCAN": {"site_without_the_guest": {"neighbours": "6 Ru at a mean 2.59 Å, 3 Ta at a mean 2.96 Å and 4 Al at a mean 3.01 Å", "Voronoi_volume_A3": 14.6}, "guest_to_neighbours_A": {"Ta": [2.57, 2.79, 2.97], "Ru": [2.59, 2.61, 2.62, 2.63, 2.68, 2.77], "Al": [2.85, 3.0, 3.27, 3.31]}, "guest_Voronoi_volume_A3": 14.7, "largest_move_of_the_host_A": 0.11, "guest_Bader_charge_e": -0.44, "guest_Hirshfeld_moment_muB": 0.35, "segregation_energy_eV": -0.39}}, {"form": "in place of Al, 1.2 Å from the plane", "such_places_per_nm2": 1.32, "r²SCAN": {"site_without_the_guest": {"neighbours": "6 Ru at a mean 2.58 Å, 3 Ta at a mean 2.98 Å and 4 Al at a mean 2.98 Å", "Voronoi_volume_A3": 14.4}, "guest_off_that_site_A": 0.31, "guest_to_neighbours_A": {"Ta": [2.57, 2.84, 3.04], "Ru": [2.57, 2.59, 2.62, 2.62, 2.63, 2.78], "Al": [2.72, 3.02, 3.25, 3.31]}, "guest_Voronoi_volume_A3": 14.5, "largest_move_of_the_host_A": 0.13, "guest_Bader_charge_e": -0.47, "guest_Hirshfeld_moment_muB": 0.48, "segregation_energy_eV": -0.04}}, {"form": "in place of Al, 1.3 Å from the plane (the roomiest site)", "such_places_per_nm2": 1.32, "r²SCAN": {"site_without_the_guest": {"neighbours": "6 Ru at a mean 2.59 Å, 4 Ta at a mean 3.21 Å and 4 Al at a mean 2.99 Å", "Voronoi_volume_A3": 14.7}, "guest_to_neighbours_A": {"Ru": [2.62, 2.62, 2.63, 2.65, 2.69, 2.69], "Ta": [2.68, 2.74, 3.32], "Al": [2.99, 3.07, 3.08, 3.15]}, "guest_Voronoi_volume_A3": 15.0, "largest_move_of_the_host_A": 0.1, "guest_Bader_charge_e": -0.34, "guest_Hirshfeld_moment_muB": 1.24, "segregation_energy_eV": 0.0}}, {"form": "in place of Al, 3.3 Å from the plane (the tightest site)", "such_places_per_nm2": 1.32, "r²SCAN": {"site_without_the_guest": {"neighbours": "8 Ru at a mean 2.62 Å and 6 Al at a mean 2.96 Å", "Voronoi_volume_A3": 13.5}, "guest_to_neighbours_A": {"Ru": [2.56, 2.57, 2.58, 2.59, 2.59, 2.63, 2.73, 2.74], "Al": [2.83, 2.95, 2.95, 2.98, 3.0, 3.04]}, "guest_Voronoi_volume_A3": 13.6, "largest_move_of_the_host_A": 0.04, "guest_Bader_charge_e": 0.0, "guest_Hirshfeld_moment_muB": 1.43, "segregation_energy_eV": 0.1}}, {"form": "in place of Al, 1.5 Å from the plane", "such_places_per_nm2": 1.32, "r²SCAN": {"site_without_the_guest": {"neighbours": "6 Ru at a mean 2.54 Å, 1 Ta at a mean 2.66 Å and 4 Al at a mean 2.87 Å", "Voronoi_volume_A3": 13.8}, "guest_off_that_site_A": 0.4, "guest_to_neighbours_A": {"Ta": [2.48], "Ru": [2.52, 2.56, 2.61, 2.61, 2.66, 2.78], "Al": [2.77, 2.96, 3.08, 3.1]}, "guest_Voronoi_volume_A3": 14.5, "largest_move_of_the_host_A": 0.22, "guest_Bader_charge_e": -0.38, "guest_Hirshfeld_moment_muB": 0.88, "segregation_energy_eV": 0.16}}, {"form": "in place of Al, 1.5 Å from the plane", "such_places_per_nm2": 1.32, "r²SCAN": {"site_without_the_guest": {"neighbours": "6 Ru at a mean 2.55 Å, 1 Ta at a mean 2.65 Å and 4 Al at a mean 2.87 Å", "Voronoi_volume_A3": 13.7}, "guest_off_that_site_A": 0.35, "guest_to_neighbours_A": {"Ru": [2.49, 2.53, 2.54, 2.6, 2.65, 2.81], "Ta": [2.49], "Al": [2.87, 2.9, 2.99, 3.08]}, "guest_Voronoi_volume_A3": 14.4, "largest_move_of_the_host_A": 0.25, "guest_Bader_charge_e": -0.32, "guest_Hirshfeld_moment_muB": 0.75, "segregation_energy_eV": 0.3}}], "lowest_form": {"segregation_energy_eV": {"r²SCAN": -0.75, "PBEsol": -1.07, "RPBE": -0.93}, "agreement": "The methods agree on the sign. In r²SCAN, PBEsol and RPBE the interface binds the guest. They span 0.32 eV, or 30% of the largest."}, "cohesion": {"method": "The cell is parted between its two materials by 13 Å of vacuum, with a dipole correction, and relaxed. The change in the work of separation is the guest's energy on the faces less that in its lowest form at the interface (Rice and Wang's measure), so a positive one strengthens it and a negative one embrittles it. This is ideal brittle parting, with no plasticity, and it matters only as far as the guest gathers there. r²SCAN relaxed 3 of the potential's forms on the faces. The two materials stay joined at the cell's second interface.", "lab_check": "This sort missed its lab check, of the sign of a guest's effect on adhesion. With the guest in the lowest form that counted on either face, r²SCAN (in some cases r²SCAN+rVV10) had the right sign in 12 of 13 cases where it lowers a measured adhesion, and in 6 of 11 where it raises one (3 of 11 before we found values on oxides' faces unsound, and stopped counting them). With the guest kept on the wire's face those were 9 of 13 and 9 of 11. Most of the measurements are loose, and a bare face can be far more reactive than a real one.", "doubts": ["Some of these results are doubtful; see the notes after them."], "with_the_guest_on_the_face_of_the_wire": {"form": "in place of Al, 2.0 Å beneath the outermost plane of the face of RuAl", "r²SCAN": {"site_without_the_guest": {"neighbours": "8 Ru at a mean 2.58 Å and 6 Al at a mean 2.98 Å", "Voronoi_volume_A3": 13.2}, "guest_to_neighbours_A": {"Ru": [2.57, 2.58, 2.59, 2.59, 2.6, 2.6, 2.62, 2.63], "Al": [2.9, 2.91, 2.99, 3.0, 3.03, 3.05]}, "guest_Voronoi_volume_A3": 13.4, "largest_move_of_the_host_A": 0.07, "guest_Bader_charge_e": 0.08, "guest_Hirshfeld_moment_muB": 1.38, "change_in_work_function_eV": -0.01, "segregation_energy_eV": -0.17}, "PBEsol": {"guest_Hirshfeld_moment_muB": 1.17}, "RPBE": {"guest_Hirshfeld_moment_muB": 1.28}, "change_in_work_of_separation_eV_per_guest": {"r²SCAN": 0.58, "PBEsol": 0.91, "RPBE": 0.79}, "at_this_coverage": {"r²SCAN": {"J_m2": 0.06, "percent_of_the_clean_work": 1.2}}, "agreement": "The methods agree on the sign. In r²SCAN, PBEsol and RPBE it raises the work of separation of the interface. They span 0.33 eV, or 36% of the largest."}, "with_the_guest_on_the_face_of_the_other_material": {"form": "1.8 Å beyond the outermost plane of the face of TaN, with one Al site left empty on the other face", "r²SCAN": {"site_without_the_guest": {"neighbours": "6 Ru at a mean 2.58 Å and 4 Al at a mean 2.97 Å"}, "guest_to_neighbours_A": {"Ta": [2.47, 2.49, 2.49], "N": [3.29]}, "largest_move_of_the_host_A": 0.31, "guest_Bader_charge_e": -0.88, "guest_Hirshfeld_moment_muB": 0.02, "change_in_work_function_eV": -0.29, "segregation_energy_eV": 0.8}, "PBEsol": {"guest_Hirshfeld_moment_muB": 0.0}, "RPBE": {"guest_Hirshfeld_moment_muB": 0.0}, "change_in_work_of_separation_eV_per_guest": {"r²SCAN": 1.55, "PBEsol": 2.08, "RPBE": 1.37}, "at_this_coverage": {"r²SCAN": {"J_m2": 0.16, "percent_of_the_clean_work": 3.2}}, "agreement": "The methods agree on the sign. In r²SCAN, PBEsol and RPBE it raises the work of this parting, which isn't the easiest. They span 0.71 eV, or 34% of the largest."}, "notes_on_the_results": {"doubts": ["In r²SCAN, on the faces, the cell without the guest is magnetic, which may be an artefact.", "In r²SCAN, on the faces, the final single point has forces of up to 0.53 eV/Å, so the form may lie somewhat lower.", "The clean RuAl parts more easily within itself, so this isn't where the joint would break, and its own atoms may also gain by staying on the other face."]}}, "structure": {"about": "The lowest form at the interface, relaxed in r²SCAN, in Å, from the guest outwards. The interface is normal to z.", "cell": [[5.965, 8.436, 0.0], [-11.931, 8.436, 0.0], [0.605, -0.431, 24.019]], "atoms": "Ru 0.00 0.00 0.00; Ru 1.36 2.21 -0.09; Ru 1.24 -2.28 -0.08; Ta -0.20 -1.47 2.13; Ta 0.05 1.49 2.13; Ru -1.50 2.15 -0.09; Ru -1.60 -2.09 -0.09; Ru 1.28 -0.02 -2.41; Al 2.74 -0.05 -0.53; Ru -1.51 -0.01 -2.36; Al -3.02 0.05 -0.51; Al -0.10 2.15 -2.35; Al -0.13 -2.17 -2.37; Ta 2.50 -0.18 2.10; Ta -2.65 0.19 2.12; N 0.77 -0.05 3.60; Al 2.84 2.06 -2.38; Al 2.78 -2.15 -2.41; N -1.64 1.61 3.61; N -1.92 -1.35 3.60; Al -0.08 4.29 -0.52; Al -0.21 -4.31 -0.54; Al -3.07 -2.07 -2.36; Al -3.02 2.12 -2.38; Ta 2.24 -3.11 2.17; Ta -2.39 3.06 2.16; Ta 2.79 2.75 2.13; Ta -2.90 -2.72 2.13; Al -0.13 -0.02 -4.55; Ru 4.04 -2.22 -0.12; Ru 4.20 2.00 -0.06; N 0.51 -2.99 3.60; N 1.07 2.88 3.60; Ru -4.32 2.24 -0.12; Ta -0.48 -4.38 2.10; Ta 0.35 4.40 2.10; Ru -4.48 -2.06 -0.06; Ru 4.33 -0.06 -2.37; Ru 1.43 4.23 -2.40; Ru 1.37 -4.29 -2.37; N 3.19 -1.72 3.60; Ru 1.37 2.08 -4.48; Ru -1.61 4.26 -2.37; Al 2.90 4.23 -0.31; Ru -4.57 0.04 -2.37; Ru 1.36 -2.13 -4.49; N 3.48 1.23 3.60; Ru -1.67 -4.24 -2.43; Ru -1.59 2.11 -4.46; Ru -1.61 -2.12 -4.48; Ta -0.22 -1.46 5.02; Ta 0.07 1.48 5.03; Al 2.76 -4.45 -0.26; Al -2.97 4.40 -0.27; Al 2.86 -0.02 -4.52; Al -3.08 0.01 -4.48; Ta 2.47 -0.19 5.01; N -4.34 0.32 3.61; Ta -2.63 0.20 5.02; Ta 4.92 -1.84 2.15; Al 5.71 -0.20 -0.26; Ta 5.24 1.12 2.17; Ta -5.12 1.84 2.16; Ta -5.38 -1.16 2.17; Al -5.93 0.16 -0.28; N -1.35 4.54 3.60; N -2.20 -4.27 3.59; Al -0.11 4.23 -4.49; Al -0.12 -4.24 -4.52; Ta 2.17 -3.14 5.04; N -4.05 3.25 3.63; Ta 2.76 2.76 5.02; Ta -2.34 3.15 5.04; N -4.62 -2.61 3.60; Ta -2.91 -2.74 5.03; Ru 4.33 -4.24 -2.30; N 0.78 -0.05 6.46; Ru 1.08 -6.46 -0.12; Ru 4.34 -2.13 -4.46; Al 5.77 2.06 -2.40; Ru 4.34 2.08 -4.49; N 2.88 -4.68 3.66; Ru -1.35 6.47 -0.12; Al 5.82 -2.15 -2.30; Ru -4.57 4.24 -2.31; Ta -0.51 -4.40 5.01; Ta 0.36 4.42 5.02; Ru -4.60 2.12 -4.42; Ru -4.57 -2.10 -4.46; Ta 1.94 -6.06 2.16; Ru 1.37 -0.03 -6.63; Ta -2.14 6.05 2.17; Al -0.05 6.35 -2.38; Al 2.85 -4.24 -4.49; Ru -1.64 -0.02 -6.61; Al 2.85 4.20 -4.55; Al -6.06 2.15 -2.28; N -1.62 1.61 6.48; N -1.92 -1.33 6.47; Al -3.10 4.23 -4.47; Al -0.13 2.09 -6.58; N 5.86 -0.46 3.66; Al -0.13 -2.13 -6.60; Ta 4.53 -4.80 2.16; N 0.21 -5.95 3.60; Ta -4.73 4.79 2.16; N 0.48 -3.01 6.46; N 1.07 2.89 6.47; Al 5.85 -4.20 -0.30; Ta 4.85 -1.88 5.04; Ta 5.15 1.08 5.04; Al 2.85 -6.37 -2.30; Al 5.83 -0.02 -4.49; Ta -5.02 1.87 5.05; N 3.16 -1.74 6.47; Ta -5.32 -1.07 5.04; N 3.46 1.21 6.46; Al -3.09 6.37 -2.28; N 5.55 -3.44 3.64; Al 2.86 2.09 -6.60; Al 2.86 -2.12 -6.62; Al -3.11 2.11 -6.51; Al -6.08 0.01 -4.47; Al -3.11 -2.13 -6.58; Ru 7.30 -0.02 -2.30; Ru 7.39 -2.11 0.00; Ru 4.43 -6.35 0.00; N -4.31 0.34 6.49; Ta 7.51 -0.59 2.16; Ru 1.36 -6.35 -4.46; Ru -7.54 0.03 -2.32; Ru -1.62 6.34 -4.42; N -6.74 2.02 3.64; Ru 4.35 -0.01 -6.63; Ru 1.35 4.20 -6.61; N -7.04 -0.97 3.63; Ru -1.61 4.21 -6.58; Ru 1.37 -4.23 -6.63; Ta -7.71 0.57 2.16; Ru -4.59 0.00 -6.58; Ta -0.21 -1.45 7.89; Ru -1.61 -4.24 -6.63; N -1.33 4.56 6.49; N -2.20 -4.27 6.46; Ta 0.08 1.50 7.92; Ta 1.87 -6.10 5.05; N -3.76 6.24 3.64; Ta -2.04 6.09 5.05; Ta 2.47 -0.18 7.90; N -4.02 3.28 6.50; Ta -2.61 0.22 7.92; Ta 4.54 -4.85 5.05; N -4.60 -2.61 6.48; Ta -4.72 4.83 5.05; N 2.85 -4.71 6.48; Al -6.09 4.22 -4.44; Al -0.19 -0.03 -8.68; N 5.84 -0.49 6.48; Ta 2.17 -3.15 7.91; N 0.18 -5.96 6.47; Ta 2.77 2.77 7.89; Ta -2.32 3.15 7.93; Al 8.84 0.02 -0.31; N 2.56 -7.66 3.64; Ta -2.90 -2.72 7.92; Ru 4.35 -4.21 -6.59; Ru -4.59 6.33 -4.42; Al 5.84 -2.10 -6.54; Ru -7.57 2.11 -4.42; Ru 1.36 2.05 -8.71; Ta -0.51 -4.40 7.90; Ru -4.59 4.23 -6.56; Ru -1.69 2.10 -8.65; Al 5.84 2.10 -6.61; Al -0.13 6.33 -6.50; Ta 0.37 4.44 7.92; Ta 7.53 -0.63 5.05; Ru 1.34 -2.13 -8.76; Ru -1.63 -2.17 -8.71; Al -6.08 2.12 -6.53; N 5.53 -3.45 6.49; Al 2.84 -0.04 -8.77; Ta -7.70 0.61 5.05; Al -3.13 -0.05 -8.71; N 0.82 -0.04 9.33; Ta 4.84 -1.90 7.92; Ta 5.15 1.07 7.91; Al 2.86 -6.32 -6.54; N -6.70 2.02 6.50; Ta -5.02 1.88 7.95; N -7.00 -0.94 6.50; Ta -5.30 -1.07 7.93; N -1.88 -1.30 9.33; Al -3.10 6.34 -6.53; N -1.60 1.62 9.35; Al -0.15 4.17 -8.71; N -3.72 6.24 6.50; Al -0.14 -4.26 -8.78; N 0.50 -2.98 9.28; N 1.10 2.92 9.33; Ru 7.34 0.01 -6.59; Ru 4.38 -2.09 -8.73; Ru -4.55 2.11 -8.63; N 3.16 -1.74 9.32; Ru 4.32 2.09 -8.76; N 3.48 1.24 9.28; Ru -7.58 0.01 -6.56; Al -3.11 8.44 -4.44; Al 2.79 4.18 -8.68; Ru -4.67 -2.12 -8.65; Al 2.88 -4.18 -8.76; Al -3.10 4.25 -8.69; Ta 1.85 -6.12 7.92; Ta -2.03 6.09 7.95; N -4.30 0.33 9.36; Ta 4.53 -4.87 7.93; N 2.55 -7.67 6.49; Ta -4.72 4.83 7.94; N -2.17 -4.25 9.33; N -1.32 4.55 9.36; Al 5.87 0.04 -8.76; Al -6.08 0.03 -8.69; N -4.02 3.28 9.37; N -4.59 -2.59 9.35; Al -0.21 2.06 -10.55; Ru -1.57 6.33 -8.63; N 2.81 -4.72 9.33; Ta -0.13 -1.40 10.77; Ru 1.40 -6.31 -8.73; Ta 0.12 1.51 10.83; Ta 7.51 -0.65 7.93; N 5.79 -0.50 9.33; Ru 1.08 -0.12 -10.96; N 0.18 -5.95 9.32; Al -0.25 -2.30 -10.82; Ta -7.70 0.61 7.94; Ta 2.54 -0.14 10.78; Ta -2.55 0.20 10.81; Ru -1.75 -0.09 -11.02; Al -3.20 -2.16 -10.55; Al 2.73 1.92 -10.82; Al 2.88 -2.10 -10.75; Al -6.03 4.23 -8.65; N 5.49 -3.49 9.34; Al -3.12 2.10 -10.76; Ta 2.14 -3.10 10.80; Ta 2.86 2.82 10.77; Ta -2.31 3.17 10.82; Ta -2.86 -2.71 10.83; Ta -0.44 -4.36 10.78; Ta 0.43 4.42 10.81; Ru -4.60 6.36 -8.66; N -6.72 2.01 9.37; Ru -7.58 2.14 -8.66; N -7.01 -0.94 9.37; Ru 1.23 4.13 -11.02; N -3.74 6.22 9.37; Ru 4.41 -0.01 -11.05; Ru -1.64 4.24 -11.00; Ru 1.43 -4.23 -11.05; Ru -4.62 0.03 -11.00; Ru -1.90 -4.34 -10.96; Ta 4.82 -1.95 10.81; Ta 5.12 1.11 10.80; Ta -5.29 -1.05 10.82; Ta -5.01 1.87 10.86; Al -6.06 2.14 -10.53; N 2.51 -7.71 9.34; Al 5.86 2.12 -10.75; Al 5.97 -1.96 -10.77; Al -3.05 8.45 -8.66; Al -0.13 6.32 -10.76; Ru 4.60 -4.11 -10.91; Ta 1.84 -6.16 10.81; Ta -2.03 6.08 10.86; Ru -4.51 4.25 -11.00; Ta 4.43 -4.91 10.81; Al -3.07 6.36 -10.53; Ta -4.78 4.75 10.81; Al 2.99 -6.18 -10.77; Ta 7.41 -0.69 10.81; Ru 7.58 0.11 -10.91; Ru -7.49 0.03 -11.00; Ta -7.76 0.53 10.81"}, "run_times": ["relaxations with the learned potential PET-MAD, which propose the guest's sites, 3 runs (128 to 284 atoms): 39 to 549 s each on 16 vCPUs (AMD EPYC).", "r²SCAN relaxation, 3 runs (128 atoms): 128 to 185 s each on 8 vCPUs (AMD EPYC).", "r²SCAN single point, with a search for lower electronic states, in the DFT code, 21 runs (128 to 284 atoms): 28 to 589 s each on one H200.", "PBEsol stresses of the perfect crystal, for its lattice, in the DFT code (2 atoms): 5 s on 16 vCPUs (AMD EPYC).", "PBEsol single point, with a search for lower electronic states, in the DFT code (128 atoms): 23 s on one H100.", "PBEsol single point, with a search for lower electronic states, in the DFT code, 7 runs (128 to 284 atoms): 22 to 96 s each on one H200.", "RPBE stresses of the perfect crystal, for its lattice, in the DFT code (2 atoms): 5 s on 16 vCPUs (AMD EPYC).", "RPBE single point, with a search for lower electronic states, in the DFT code, 2 runs (128 atoms): 24 to 27 s each on one H100.", "r²SCAN relaxation, 12 runs (284 atoms): 19 to 80 s each on one H200.", "r²SCAN relaxation, 10 runs (284 atoms): 767 to 1,832 s each on 16 vCPUs (AMD EPYC, Intel Xeon).", "RPBE single point, with a search for lower electronic states, in the DFT code, 6 runs (284 atoms): 50 to 132 s each on one H200."]}